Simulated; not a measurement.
{"material": "amorphous SiO₂/largely crystalline HfO₂ with an oxide layer of 75% Sc and 25% Sm", "family": "dipole layers between amorphous silica and largely crystalline hafnia", "design": {"dopant": "Sm", "codopant": "Sc", "share": 75}, "added_cations_1e14_per_cm2": {"Sc": 5.44, "Sm": 1.81}, "method": "Learned potentials made this structure. NEP89 quenched the two films, and PET-MAD relaxed them, and then, with every mass set to 25 u, melted the middle of the stack at 5000 K, held it at 3200 K for 4.5 ps, cooled it to 1400 K in 9 ps and then to 100 K, and relaxed it. r²SCAN in our DFT code at 500 eV (PAW, Γ point, dipole correction) then relaxed it for up to 12 steps, towards 0.12 eV/Å. Atoms tagged 0 stayed where the potentials put them, and those tagged 2 moved as one body. The undoped stacks' and crystalline oxides' values were calculated beforehand in our DFT code, with the same PAW files. A threshold shift is the vacuum step of a blank, which is the same stack with a layer of HfO₂, less this stack's. The learned potential is poor for open 4f shells, so it melted Y in place of Sm, and only the DFT relaxation tells the two apart. There Sm is trivalent, with its 4f electrons held in the core, so their levels are left out of the gap.", "check_against_measurements": "This method missed its check: for six elements, differences between mean shifts were 0.32 V off, where 0.25 was allowed and predicting no change gives 0.44. That supports a large change's direction, and not its size. The other quantities are unchecked. Measured with Sc alone, in other stacks: −0.05 V for a whole film of its oxide, with fixed charge taken out (Adachi et al., ECS Transactions 11(4), 157, 2007). No measured shift was compared for Sm.", "limits": "There is no silicon channel, gate metal or fixed charge, and the layer was put at the interface by hand. The potentials have no explicit long-range electrostatics. PET-MAD's energies favour large dipoles more than r²SCAN's do, so it probably exaggerates differences between layers. The slab's free faces can set its gap. The melt's height is fixed by an assumed volume for each oxide, which the added thickness mostly repeats.", "note": "This is one small glass. Its step scatters from glass to glass by 0.6 to 1.2 V, depending on the layer, so only the mean of many is a prediction. A state's shares are as our DFT code divides it among the atoms, and another division would give other shares.", "caution": "Some of these results are doubtful; see the notes after them.", "zero_of_the_shifts": "The blank only adds HfO₂ to HfO₂, which should shift nothing, yet its vacuum step lies 0.26 ± 0.05 V from that of the stack with no layer, for an unknown cause. So the zero of these shifts is unsure by about that much, and those from the blank were mostly more negative than the measured ones. This layer's mean shift is negative from the blank and positive from the stack with no layer, so the calculation doesn't show which way it moves a threshold.", "threshold_shift_of_all_cells_V": {"mean": -0.193, "standard_error": 0.064, "cells": 128, "mean_from_the_stack_with_no_layer": 0.072}, "r2SCAN": {"vacuum_step_hafnia_less_silica_eV": -1.794, "slab_gap_eV": 4.065, "highest_filled_state_shares": {"O": 0.95, "Si": 0.02, "Hf": 0.01, "Sc": 0.02, "Sm": 0.0}, "lowest_empty_state_shares": {"O": 0.35, "Si": 0.0, "Hf": 0.43, "Sc": 0.21, "Sm": 0.0}, "threshold_shift_V": 1.046, "largest_force_left_eV_per_angstrom": 0.09, "dopants": {"Sc": {"effective_coordination_number": 4.64, "oxygen_bond_angstrom": 2.058, "share_of_its_oxygens_on_Si": 0.24, "share_of_its_oxygens_on_Hf": 0.79}, "Sm": {"effective_coordination_number": 4.74, "oxygen_bond_angstrom": 2.335, "share_of_its_oxygens_on_Si": 0.2, "share_of_its_oxygens_on_Hf": 0.8}}, "Si_O_Si_bridges": 44, "oxygens_on_one_Si": 8, "O_O_bonds": 0}, "structure_from_the_learned_potentials": {"cell_angstrom": [10.5, 10.5, 29.0], "elements": "O Si Si O Si Si O O O O O O O O Si Si O Si O O Si O Si O O O O O O O O O Si Si Si Si O Si O O O O O O O O O Si Si Si O O Si O Si Si Si O O Si O Si O O O O O O O O Si O O O O Hf O Hf Hf O O Hf O O Hf O O O O O O O O O Hf O O O O Hf Hf O Hf Hf Hf O O Hf O Hf O O Hf Hf Hf O Hf O Hf Hf O Hf O O O O O O O O O O O O Hf O O Hf O O Hf Hf O O O Sc O O O O Sc O O Sc O O Sm Sc Sc O Sc Sm O O", "tags": "00111101010010011110101010000111100000111001111110000100010111100000100121211221211121122222111212121221122221222221121211111112212111122221121211111111111111111111", "positions_angstrom": [[3.792, 8.636, 7.854], [7.759, 6.128, 6.121], [9.746, 1.026, 9.572], [4.932, 8.224, 10.21], [10.458, 8.742, 9.088], [1.51, 10.267, 11.064], [2.529, 9.743, 5.925], [4.187, 4.92, 10.029], [0.84, 8.974, 7.728], [9.705, 7.325, 9.203], [9.82, 1.981, 8.256], [0.315, 0.647, 6.236], [0.935, 8.892, 10.378], [5.934, 2.507, 5.83], [5.158, 8.145, 8.595], [7.532, 0.69, 11.55], [9.223, 3.778, 11.781], [3.147, 1.246, 9.26], [6.75, 2.994, 9.859], [5.305, 6.587, 8.213], [3.533, 3.702, 10.884], [7.894, 6.068, 7.732], [2.172, 5.821, 12.473], [7.062, 10.428, 5.785], [6.357, 0.455, 10.422], [6.581, 5.103, 5.673], [7.075, 1.338, 7.983], [5.059, 8.904, 5.548], [7.426, 7.683, 5.712], [2.986, 6.924, 11.615], [3.983, 9.064, 12.675], [8.275, 10.012, 12.301], [7.92, 3.809, 10.751], [0.003, 4.905, 6.26], [1.467, 10.311, 7.01], [2.9, 5.617, 6.054], [6.392, 8.9, 7.853], [5.436, 4.038, 6.138], [5.504, 6.932, 12.514], [0.55, 5.886, 12.25], [8.63, 1.566, 10.629], [0.161, 3.307, 6.107], [8.515, 2.015, 5.934], [2.514, 5.957, 14.062], [1.311, 10.071, 12.654], [0.584, 0.986, 10.476], [2.801, 2.721, 9.843], [9.761, 4.978, 12.779], [6.136, 1.576, 9.248], [7.073, 1.446, 6.364], [10.377, 5.223, 7.859], [4.625, 1.343, 8.562], [3.629, 8.592, 6.218], [8.501, 4.987, 9.838], [6.535, 8.962, 6.214], [9.963, 1.967, 6.636], [4.356, 5.309, 8.478], [4.613, 2.81, 11.722], [9.2, 5.596, 5.539], [5.954, 3.084, 12.57], [2.984, 0.164, 10.474], [4.395, 7.818, 11.739], [9.402, 9.993, 9.126], [1.372, 5.433, 5.586], [4.016, 4.548, 5.467], [2.956, 5.472, 7.679], [5.168, 4.098, 7.753], [2.117, 0.875, 8.083], [2.566, 4.318, 11.995], [3.246, 7.139, 5.646], [9.157, 5.873, 8.712], [10.22, 4.204, 14.116], [4.246, 7.516, 23.533], [1.415, 4.388, 16.294], [0.749, 10.33, 23.488], [6.426, 0.252, 19.352], [7.632, 9.249, 19.902], [0.748, 3.71, 21.998], [4.249, 8.962, 22.011], [3.8, 6.281, 18.885], [6.001, 5.125, 21.517], [6.059, 3.239, 16.018], [4.258, 4.441, 16.442], [0.502, 1.02, 19.315], [4.248, 3.709, 22.0], [9.739, 6.148, 15.97], [9.653, 9.972, 17.511], [6.0, 10.375, 21.527], [0.748, 5.075, 23.473], [7.746, 10.329, 23.488], [7.75, 5.076, 23.473], [2.499, 5.124, 21.517], [7.897, 4.172, 19.948], [6.682, 5.9, 15.529], [4.14, 0.13, 16.831], [7.746, 2.272, 23.529], [1.054, 8.243, 14.66], [7.746, 7.516, 23.532], [2.442, 1.733, 17.619], [5.997, 6.372, 23.103], [8.059, 6.956, 16.708], [4.246, 2.27, 23.531], [0.748, 8.963, 22.014], [2.509, 0.354, 19.478], [6.032, 4.818, 19.272], [2.499, 2.595, 21.716], [9.498, 7.849, 21.722], [7.748, 8.963, 22.012], [9.497, 10.375, 21.532], [9.674, 2.564, 18.952], [5.997, 7.848, 21.72], [2.498, 10.376, 21.529], [9.497, 6.37, 23.103], [9.496, 1.128, 23.112], [2.498, 6.371, 23.103], [0.918, 9.018, 19.908], [9.704, 5.638, 19.457], [0.748, 2.272, 23.528], [0.825, 0.47, 16.706], [5.998, 1.124, 23.11], [3.763, 9.017, 19.839], [2.392, 7.813, 18.907], [6.4, 6.373, 18.025], [4.284, 3.86, 19.906], [9.395, 4.379, 17.944], [6.319, 10.322, 17.379], [7.591, 1.966, 15.816], [9.497, 2.596, 21.718], [4.252, 10.328, 23.485], [4.446, 0.782, 18.926], [4.249, 5.075, 23.474], [6.332, 3.44, 17.947], [1.102, 6.306, 19.388], [2.274, 9.72, 17.799], [8.172, 0.086, 16.281], [9.499, 5.124, 21.516], [5.996, 2.596, 21.717], [7.747, 3.711, 21.999], [2.499, 7.85, 21.721], [4.67, 1.826, 15.874], [1.223, 6.42, 15.526], [2.498, 1.126, 23.111], [8.149, 1.248, 19.172], [0.748, 7.516, 23.532], [2.36, 7.122, 16.947], [2.763, 9.329, 14.169], [8.622, 6.105, 13.077], [6.787, 4.332, 11.86], [8.968, 7.179, 18.534], [5.786, 3.808, 13.999], [6.714, 5.798, 13.457], [9.917, 0.213, 15.118], [0.613, 3.786, 19.874], [9.996, 3.938, 16.022], [10.219, 2.142, 17.03], [6.883, 1.766, 12.613], [4.627, 6.6, 16.655], [2.558, 4.784, 19.464], [2.913, 3.051, 16.168], [2.398, 0.466, 15.385], [9.566, 9.836, 19.472], [9.883, 9.234, 13.563], [4.21, 8.914, 15.833], [8.0, 8.658, 15.658]]}, "structure_after_r2SCAN": {"cell_angstrom": [10.5, 10.5, 29.0], "elements": "O Si Si O Si Si O O O O O O O O Si Si O Si O O Si O Si O O O O O O O O O Si Si Si Si O Si O O O O O O O O O Si Si Si O O Si O Si Si Si O O Si O Si O O O O O O O O Si O O O O Hf O Hf Hf O O Hf O O Hf O O O O O O O O O Hf O O O O Hf Hf O Hf Hf Hf O O Hf O Hf O O Hf Hf Hf O Hf O Hf Hf O Hf O O O O O O O O O O O O Hf O O Hf O O Hf Hf O O O Sc O O O O Sc O O Sc O O Sm Sc Sc O Sc Sm O O", "tags": "00111101010010011110101010000111100000111001111110000100010111100000100121211221211121122222111212121221122221222221121211111112212111122221121211111111111111111111", "positions_angstrom": [[3.792, 8.636, 7.854], [7.759, 6.128, 6.121], [9.729, 1.077, 9.584], [4.996, 8.27, 10.206], [10.427, 8.767, 9.077], [1.471, 10.294, 11.054], [2.529, 9.743, 5.925], [4.186, 4.939, 10.025], [0.84, 8.974, 7.728], [9.661, 7.349, 9.207], [9.82, 1.981, 8.256], [0.315, 0.647, 6.236], [0.912, 8.925, 10.35], [5.934, 2.507, 5.83], [5.158, 8.145, 8.595], [7.485, 0.77, 11.515], [9.273, 3.895, 11.892], [3.141, 1.265, 9.251], [6.708, 3.021, 9.845], [5.305, 6.587, 8.213], [3.475, 3.735, 10.837], [7.894, 6.068, 7.732], [2.185, 5.923, 12.365], [7.062, 10.428, 5.785], [6.37, 0.49, 10.374], [6.581, 5.103, 5.673], [7.075, 1.338, 7.983], [5.059, 8.904, 5.548], [7.426, 7.683, 5.712], [3.048, 6.978, 11.512], [3.981, 9.121, 12.636], [8.245, 10.071, 12.175], [8.028, 3.692, 10.741], [0.003, 4.905, 6.26], [1.467, 10.311, 7.01], [2.9, 5.617, 6.054], [6.392, 8.9, 7.853], [5.436, 4.038, 6.138], [5.515, 6.991, 12.532], [0.576, 6.104, 12.057], [8.617, 1.774, 10.645], [0.161, 3.307, 6.107], [8.515, 2.015, 5.934], [2.504, 6.066, 13.957], [1.236, 10.06, 12.618], [0.542, 1.03, 10.501], [2.76, 2.751, 9.789], [9.831, 5.208, 12.692], [6.12, 1.623, 9.218], [7.073, 1.446, 6.364], [10.377, 5.223, 7.859], [4.625, 1.343, 8.562], [3.629, 8.592, 6.218], [8.62, 4.838, 9.781], [6.535, 8.962, 6.214], [9.963, 1.967, 6.636], [4.356, 5.309, 8.478], [4.562, 2.837, 11.652], [9.2, 5.596, 5.539], [5.904, 3.138, 12.479], [2.949, 0.209, 10.481], [4.424, 7.885, 11.717], [9.371, 10.039, 9.165], [1.372, 5.433, 5.586], [4.016, 4.548, 5.467], [2.956, 5.472, 7.679], [5.168, 4.098, 7.753], [2.117, 0.875, 8.083], [2.495, 4.386, 11.92], [3.246, 7.139, 5.646], [9.157, 5.873, 8.712], [10.459, 4.658, 14.087], [4.014, 7.689, 23.35], [1.276, 4.488, 16.365], [0.516, 10.504, 23.305], [6.251, 0.431, 19.163], [7.413, 9.408, 19.714], [0.516, 3.884, 21.815], [4.016, 9.135, 21.828], [3.633, 6.412, 18.751], [5.768, 5.299, 21.333], [5.974, 3.472, 15.911], [4.108, 4.577, 16.229], [0.312, 1.131, 19.127], [4.015, 3.883, 21.817], [9.638, 6.309, 15.897], [9.37, 10.181, 17.339], [5.768, 10.548, 21.343], [0.515, 5.249, 23.29], [7.513, 10.503, 23.304], [7.518, 5.25, 23.29], [2.266, 5.297, 21.334], [7.63, 4.476, 19.78], [6.803, 5.644, 15.428], [3.981, 0.326, 16.673], [7.513, 2.445, 23.346], [1.003, 8.292, 14.618], [7.513, 7.69, 23.348], [2.299, 1.811, 17.46], [5.764, 6.545, 22.92], [7.915, 7.034, 16.582], [4.013, 2.443, 23.348], [0.516, 9.137, 21.83], [2.309, 0.46, 19.277], [5.746, 5.036, 19.106], [2.266, 2.769, 21.533], [9.266, 8.022, 21.538], [7.515, 9.136, 21.829], [9.264, 10.549, 21.348], [9.532, 2.645, 18.739], [5.764, 8.022, 21.537], [2.265, 10.55, 21.346], [9.265, 6.544, 22.92], [9.264, 1.302, 22.929], [2.265, 6.545, 22.92], [0.694, 9.156, 19.727], [9.456, 5.738, 19.284], [0.515, 2.445, 23.344], [0.649, 0.545, 16.477], [5.765, 1.298, 22.927], [3.524, 9.158, 19.666], [2.173, 7.925, 18.747], [6.208, 6.552, 17.811], [4.027, 4.006, 19.729], [9.152, 4.473, 17.755], [6.19, 10.497, 17.192], [7.502, 2.164, 15.688], [9.264, 2.77, 21.534], [4.019, 10.501, 23.302], [4.269, 0.88, 18.743], [4.016, 5.249, 23.29], [6.077, 3.595, 17.854], [0.877, 6.432, 19.218], [2.038, 9.814, 17.607], [7.987, 0.2, 16.01], [9.266, 5.297, 21.332], [5.763, 2.77, 21.534], [7.514, 3.884, 21.815], [2.266, 8.023, 21.538], [4.554, 2.001, 15.749], [1.099, 6.42, 15.374], [2.265, 1.3, 22.928], [7.96, 1.449, 19.082], [0.515, 7.69, 23.349], [2.179, 7.188, 16.82], [2.647, 9.427, 14.052], [8.672, 6.336, 12.978], [6.863, 4.316, 11.809], [8.782, 7.328, 18.394], [5.648, 3.905, 13.856], [6.75, 5.795, 13.348], [9.749, 0.211, 14.926], [0.376, 3.928, 19.686], [9.846, 4.072, 15.912], [10.119, 2.259, 16.814], [6.822, 1.807, 12.592], [4.422, 6.8, 16.412], [2.314, 4.914, 19.24], [2.788, 3.163, 16.021], [2.262, 0.614, 15.222], [9.35, 9.954, 19.295], [9.669, 8.952, 13.473], [4.056, 9.086, 15.694], [7.83, 8.69, 15.439]]}, "notes_on_the_results": {"known_limit": "Where our DFT code holds a lanthanide's 4f shell in the core, it uses pslibrary's PAW files with an added f projector. That projector was set by agreement with VASP, so a repeat in VASP isn't wholly independent. "}, "run_times": ["melt and quench of 2 cells with the learned potential PET-MAD, 64 runs (164 atoms): 2,531 to 5,647 s each on 4 vCPUs (AMD EPYC, Intel Xeon).", "r²SCAN relaxation in our DFT code, 128 runs (164 atoms): 131 to 772 s each on 16 vCPUs (AMD EPYC, Intel Xeon).", "HSE06 single point in our DFT code, 4 runs (164 atoms): 539 to 1,003 s each on 16 vCPUs (AMD EPYC, Intel Xeon)."]}